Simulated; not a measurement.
{"series": "A free film of polar orthorhombic (Pca2₁) ZrO2 with (101) faces, at its crystal's own lattice, with 1 × (F⁻ added on the polarisation's positive face and O replaced by F on its negative one) in the cell", "what_changes": "the thickness", "about": "These values are gathered from the members' own records, and the series may have further members that aren't given here. A pair of members is compared in the methods that have both. The methods disagree on it if two put it in opposite orders, each by more than any stated margin, and it's otherwise too close to tell if one is within that margin. Signs are counted likewise. A percentage is null where the mean size is within the margin. Agreement between methods doesn't show that they're right.", "quantities": [{"quantity": "the mean surface energy of its two faces, against free HF and H2O at 0 K, in J/m²", "methods_and_checks": ["Single points, in VASP unless another code is named, on r²SCAN+rVV10 structures that the learned potential PET-MAD searched, at 0 K with static nuclei. One-shot HSE06 is HSE06's energy and levels on r²SCAN+rVV10's orbitals, without self-consistency. It hasn't been checked against measurements. A search with twice the effort, from another seed, found a lower form, by over 0.02 J/m², in 3 of 34 films with an ending or moved ions that keep their phase. The largest gain was 0.09 J/m², or 8% of their mean surface energy. The records give the forms so found, but a film with no such start may have missed as much."], "members": [{"member": "4 layers", "note": "The bare film that its change counts from is only metastable, 0.19 J/m² over one that has left the phase, in r²SCAN+rVV10. Its polar shift is only rough, and can be off by up to 40% of the crystal's. It's taken from its middle cations' bonded anions alone, as the film is too thin or too rearranged for their whole cages.", "r²SCAN+rVV10": 1.216, "r²SCAN": 0.994, "PBEsol": 0.936, "LDA": 1.133, "one-shot HSE06": 0.895, "HSE06": 0.892}, {"member": "6 layers", "note": "The bare film that its change counts from is only metastable, 0.08 J/m² over one that has left the phase, in r²SCAN+rVV10.", "r²SCAN+rVV10": 1.217, "r²SCAN": 0.994, "PBEsol": 0.955, "LDA": 1.157, "one-shot HSE06": 0.926, "HSE06": 0.924}, {"member": "8 layers", "note": "The bare film that its change counts from is only metastable, 0.24 J/m² over one that has left the phase, in r²SCAN+rVV10.", "r²SCAN+rVV10": 1.215, "r²SCAN": 0.992, "PBEsol": 0.952, "LDA": 1.153, "one-shot HSE06": 0.925, "HSE06": 0.923}, {"member": "12 layers", "r²SCAN+rVV10": 1.214, "r²SCAN": 0.99, "PBEsol": 0.951, "LDA": 1.153, "one-shot HSE06": 0.926}], "agreement": {"margin": 0.02, "all methods": {"on_each_member's_sign": {"agree": 4, "disagree": 0}, "on_each_pair's_order": {"agree": 0, "disagree": 0, "too_close_to_tell": 6}}, "r²SCAN against r²SCAN+rVV10": {"on_each_member's_sign": {"agree": 4, "disagree": 0}, "on_each_pair's_order": {"agree": 0, "disagree": 0, "too_close_to_tell": 6}, "mean_difference": -0.223, "mean_absolute_difference_as_percent_of_the_mean_size": 18.3, "mean_absolute_difference_in_changes_between_members_as_percent_of_their_mean_size": null}, "PBEsol against r²SCAN+rVV10": {"on_each_member's_sign": {"agree": 4, "disagree": 0}, "on_each_pair's_order": {"agree": 0, "disagree": 0, "too_close_to_tell": 6}, "mean_difference": -0.267, "mean_absolute_difference_as_percent_of_the_mean_size": 22.0, "mean_absolute_difference_in_changes_between_members_as_percent_of_their_mean_size": null}, "LDA against r²SCAN+rVV10": {"on_each_member's_sign": {"agree": 4, "disagree": 0}, "on_each_pair's_order": {"agree": 0, "disagree": 0, "too_close_to_tell": 6}, "mean_difference": -0.0665, "mean_absolute_difference_as_percent_of_the_mean_size": 5.5, "mean_absolute_difference_in_changes_between_members_as_percent_of_their_mean_size": null}, "one-shot HSE06 against r²SCAN+rVV10": {"on_each_member's_sign": {"agree": 4, "disagree": 0}, "on_each_pair's_order": {"agree": 0, "disagree": 0, "too_close_to_tell": 6}, "mean_difference": -0.297, "mean_absolute_difference_as_percent_of_the_mean_size": 24.5, "mean_absolute_difference_in_changes_between_members_as_percent_of_their_mean_size": null}, "HSE06 against r²SCAN+rVV10": {"on_each_member's_sign": {"agree": 3, "disagree": 0}, "on_each_pair's_order": {"agree": 0, "disagree": 0, "too_close_to_tell": 3}, "mean_difference": -0.303, "mean_absolute_difference_as_percent_of_the_mean_size": 24.9, "mean_absolute_difference_in_changes_between_members_as_percent_of_their_mean_size": null}}}, {"quantity": "the film's energy over the compound's usual crystal, against free HF and H2O at 0 K, in meV per cation", "methods_and_checks": ["Single points, in VASP unless another code is named, on r²SCAN+rVV10 structures that the learned potential PET-MAD searched, at 0 K with static nuclei. One-shot HSE06 is HSE06's energy and levels on r²SCAN+rVV10's orbitals, without self-consistency. It hasn't been checked against measurements. A search with twice the effort, from another seed, found a lower form, by over 0.02 J/m², in 3 of 34 films with an ending or moved ions that keep their phase. The largest gain was 0.09 J/m², or 8% of their mean surface energy. The records give the forms so found, but a film with no such start may have missed as much."], "members": [{"member": "4 layers", "note": "The bare film that its change counts from is only metastable, 0.19 J/m² over one that has left the phase, in r²SCAN+rVV10. Its polar shift is only rough, and can be off by up to 40% of the crystal's. It's taken from its middle cations' bonded anions alone, as the film is too thin or too rearranged for their whole cages.", "r²SCAN+rVV10": 738.6, "r²SCAN": 624.9, "PBEsol": 593.6, "LDA": 695.5, "one-shot HSE06": 580.2, "HSE06": 578.9}, {"member": "6 layers", "note": "The bare film that its change counts from is only metastable, 0.08 J/m² over one that has left the phase, in r²SCAN+rVV10.", "r²SCAN+rVV10": 504.3, "r²SCAN": 433.4, "PBEsol": 420.8, "LDA": 486.5, "one-shot HSE06": 419.7, "HSE06": 419.1}, {"member": "8 layers", "note": "The bare film that its change counts from is only metastable, 0.24 J/m² over one that has left the phase, in r²SCAN+rVV10.", "r²SCAN+rVV10": 386.3, "r²SCAN": 336.9, "PBEsol": 327.8, "LDA": 373.6, "one-shot HSE06": 330.1, "HSE06": 329.8}, {"member": "12 layers", "r²SCAN+rVV10": 268.9, "r²SCAN": 240.9, "PBEsol": 235.7, "LDA": 262.5, "one-shot HSE06": 241.0}], "agreement": {"margin": 3.0, "all methods": {"on_each_member's_sign": {"agree": 4, "disagree": 0}, "on_each_pair's_order": {"agree": 6, "disagree": 0}}, "r²SCAN against r²SCAN+rVV10": {"on_each_member's_sign": {"agree": 4, "disagree": 0}, "on_each_pair's_order": {"agree": 6, "disagree": 0}, "mean_difference": -65.5, "mean_absolute_difference_as_percent_of_the_mean_size": 13.8, "mean_absolute_difference_in_changes_between_members_as_percent_of_their_mean_size": 18.2}, "PBEsol against r²SCAN+rVV10": {"on_each_member's_sign": {"agree": 4, "disagree": 0}, "on_each_pair's_order": {"agree": 6, "disagree": 0}, "mean_difference": -80.0, "mean_absolute_difference_as_percent_of_the_mean_size": 16.9, "mean_absolute_difference_in_changes_between_members_as_percent_of_their_mean_size": 23.6}, "LDA against r²SCAN+rVV10": {"on_each_member's_sign": {"agree": 4, "disagree": 0}, "on_each_pair's_order": {"agree": 6, "disagree": 0}, "mean_difference": -20.0, "mean_absolute_difference_as_percent_of_the_mean_size": 4.2, "mean_absolute_difference_in_changes_between_members_as_percent_of_their_mean_size": 7.5}, "one-shot HSE06 against r²SCAN+rVV10": {"on_each_member's_sign": {"agree": 4, "disagree": 0}, "on_each_pair's_order": {"agree": 6, "disagree": 0}, "mean_difference": -81.8, "mean_absolute_difference_as_percent_of_the_mean_size": 17.2, "mean_absolute_difference_in_changes_between_members_as_percent_of_their_mean_size": 27.5}, "HSE06 against r²SCAN+rVV10": {"on_each_member's_sign": {"agree": 3, "disagree": 0}, "on_each_pair's_order": {"agree": 3, "disagree": 0}, "mean_difference": -100.0, "mean_absolute_difference_as_percent_of_the_mean_size": 18.5, "mean_absolute_difference_in_changes_between_members_as_percent_of_their_mean_size": 29.3}}}, {"quantity": "the film's gap, in eV", "methods_and_checks": ["Single points, in VASP unless another code is named, on r²SCAN+rVV10 structures that the learned potential PET-MAD searched, at 0 K with static nuclei. One-shot HSE06 is HSE06's energy and levels on r²SCAN+rVV10's orbitals, without self-consistency. The crystals' ionisation energies in HSE06, one-shot or self-consistent, against 9 from photoemission on oxides and GaN: 7% off on average (our mark is 10%), and 3 are too large in size; the changes between them are 71% off (mark 50%), and 24 of 27 go the right way. This missed our marks. A search with twice the effort, from another seed, found a lower form, by over 0.02 J/m², in 3 of 34 films with an ending or moved ions that keep their phase. The largest gain was 0.09 J/m², or 8% of their mean surface energy. The records give the forms so found, but a film with no such start may have missed as much. One-shot gaps are wider than self-consistent ones by 10% in TiO2, 32% in CeO2, and within 5% of them in our other compounds that had both."], "members": [{"member": "4 layers", "note": "The bare film that its change counts from is only metastable, 0.19 J/m² over one that has left the phase, in r²SCAN+rVV10. Its polar shift is only rough, and can be off by up to 40% of the crystal's. It's taken from its middle cations' bonded anions alone, as the film is too thin or too rearranged for their whole cages.", "r²SCAN+rVV10": 4.06, "one-shot HSE06": 5.26, "HSE06": 5.17}, {"member": "6 layers", "note": "The bare film that its change counts from is only metastable, 0.08 J/m² over one that has left the phase, in r²SCAN+rVV10.", "r²SCAN+rVV10": 4.06, "one-shot HSE06": 5.26, "HSE06": 5.19}, {"member": "8 layers", "note": "The bare film that its change counts from is only metastable, 0.24 J/m² over one that has left the phase, in r²SCAN+rVV10.", "r²SCAN+rVV10": 4.15, "one-shot HSE06": 5.34, "HSE06": 5.28}, {"member": "12 layers", "r²SCAN+rVV10": 4.12, "one-shot HSE06": 5.29}], "agreement": {"margin": 0.05, "all methods": {"on_each_member's_sign": {"agree": 4, "disagree": 0}, "on_each_pair's_order": {"agree": 2, "disagree": 0, "too_close_to_tell": 4}}, "one-shot HSE06 against r²SCAN+rVV10": {"on_each_member's_sign": {"agree": 4, "disagree": 0}, "on_each_pair's_order": {"agree": 2, "disagree": 0, "too_close_to_tell": 4}, "mean_difference": 1.19, "mean_absolute_difference_as_percent_of_the_mean_size": 29.0, "mean_absolute_difference_in_changes_between_members_as_percent_of_their_mean_size": 30.3}, "HSE06 against r²SCAN+rVV10": {"on_each_member's_sign": {"agree": 3, "disagree": 0}, "on_each_pair's_order": {"agree": 2, "disagree": 0, "too_close_to_tell": 1}, "mean_difference": 1.12, "mean_absolute_difference_as_percent_of_the_mean_size": 27.5, "mean_absolute_difference_in_changes_between_members_as_percent_of_their_mean_size": 22.2}}}, {"quantity": "the crystal's ionisation energy through the film's faces, as their mean, in eV", "methods_and_checks": ["Single points, in VASP unless another code is named, on r²SCAN+rVV10 structures that the learned potential PET-MAD searched, at 0 K with static nuclei. One-shot HSE06 is HSE06's energy and levels on r²SCAN+rVV10's orbitals, without self-consistency. The crystals' ionisation energies in HSE06, one-shot or self-consistent, against 9 from photoemission on oxides and GaN: 7% off on average (our mark is 10%), and 3 are too large in size; the changes between them are 71% off (mark 50%), and 24 of 27 go the right way. This missed our marks. A search with twice the effort, from another seed, found a lower form, by over 0.02 J/m², in 3 of 34 films with an ending or moved ions that keep their phase. The largest gain was 0.09 J/m², or 8% of their mean surface energy. The records give the forms so found, but a film with no such start may have missed as much. One-shot gaps are wider than self-consistent ones by 10% in TiO2, 32% in CeO2, and within 5% of them in our other compounds that had both."], "members": [{"member": "4 layers", "note": "The bare film that its change counts from is only metastable, 0.19 J/m² over one that has left the phase, in r²SCAN+rVV10. Its polar shift is only rough, and can be off by up to 40% of the crystal's. It's taken from its middle cations' bonded anions alone, as the film is too thin or too rearranged for their whole cages.", "r²SCAN+rVV10": 7.5, "one-shot HSE06": 8.25, "HSE06": 8.26}, {"member": "6 layers", "note": "The bare film that its change counts from is only metastable, 0.08 J/m² over one that has left the phase, in r²SCAN+rVV10.", "r²SCAN+rVV10": 7.33, "one-shot HSE06": 8.07, "HSE06": 8.05}, {"member": "8 layers", "note": "The bare film that its change counts from is only metastable, 0.24 J/m² over one that has left the phase, in r²SCAN+rVV10.", "r²SCAN+rVV10": 7.23, "one-shot HSE06": 7.97, "HSE06": 7.94}, {"member": "12 layers", "r²SCAN+rVV10": 7.11, "one-shot HSE06": 7.85}], "agreement": {"margin": 0.05, "all methods": {"on_each_member's_sign": {"agree": 4, "disagree": 0}, "on_each_pair's_order": {"agree": 6, "disagree": 0}}, "one-shot HSE06 against r²SCAN+rVV10": {"on_each_member's_sign": {"agree": 4, "disagree": 0}, "on_each_pair's_order": {"agree": 6, "disagree": 0}, "mean_difference": 0.742, "mean_absolute_difference_as_percent_of_the_mean_size": 10.2, "mean_absolute_difference_in_changes_between_members_as_percent_of_their_mean_size": 2.4}, "HSE06 against r²SCAN+rVV10": {"on_each_member's_sign": {"agree": 3, "disagree": 0}, "on_each_pair's_order": {"agree": 3, "disagree": 0}, "mean_difference": 0.73, "mean_absolute_difference_as_percent_of_the_mean_size": 9.9, "mean_absolute_difference_in_changes_between_members_as_percent_of_their_mean_size": 18.5}}}, {"quantity": "the energy of the change from the bare film, against free HF and H2O at 0 K, in eV for each pair of charges", "methods_and_checks": ["Single points, in VASP unless another code is named, on r²SCAN+rVV10 structures that the learned potential PET-MAD searched, at 0 K with static nuclei. One-shot HSE06 is HSE06's energy and levels on r²SCAN+rVV10's orbitals, without self-consistency. It hasn't been checked against measurements. A search with twice the effort, from another seed, found a lower form, by over 0.02 J/m², in 3 of 34 films with an ending or moved ions that keep their phase. The largest gain was 0.09 J/m², or 8% of their mean surface energy. The records give the forms so found, but a film with no such start may have missed as much."], "members": [{"member": "4 layers", "note": "The bare film that its change counts from is only metastable, 0.19 J/m² over one that has left the phase, in r²SCAN+rVV10. Its polar shift is only rough, and can be off by up to 40% of the crystal's. It's taken from its middle cations' bonded anions alone, as the film is too thin or too rearranged for their whole cages.", "r²SCAN+rVV10": -3.484, "r²SCAN": -3.461, "PBEsol": -3.164, "LDA": -3.232, "one-shot HSE06": -3.358, "HSE06": -3.359}, {"member": "6 layers", "note": "The bare film that its change counts from is only metastable, 0.08 J/m² over one that has left the phase, in r²SCAN+rVV10.", "r²SCAN+rVV10": -3.872, "r²SCAN": -3.804, "PBEsol": -3.448, "LDA": -3.534, "one-shot HSE06": -3.541, "HSE06": -3.537}, {"member": "8 layers", "note": "The bare film that its change counts from is only metastable, 0.24 J/m² over one that has left the phase, in r²SCAN+rVV10.", "r²SCAN+rVV10": -4.296, "r²SCAN": -4.209, "PBEsol": -3.848, "LDA": -4.028, "one-shot HSE06": -3.957, "HSE06": -3.957}], "agreement": {"margin": 0.03, "all methods": {"on_each_member's_sign": {"agree": 3, "disagree": 0}, "on_each_pair's_order": {"agree": 3, "disagree": 0}}, "r²SCAN against r²SCAN+rVV10": {"on_each_member's_sign": {"agree": 3, "disagree": 0}, "on_each_pair's_order": {"agree": 3, "disagree": 0}, "mean_difference": 0.0593, "mean_absolute_difference_as_percent_of_the_mean_size": 1.5, "mean_absolute_difference_in_changes_between_members_as_percent_of_their_mean_size": 7.9}, "PBEsol against r²SCAN+rVV10": {"on_each_member's_sign": {"agree": 3, "disagree": 0}, "on_each_pair's_order": {"agree": 3, "disagree": 0}, "mean_difference": 0.397, "mean_absolute_difference_as_percent_of_the_mean_size": 10.2, "mean_absolute_difference_in_changes_between_members_as_percent_of_their_mean_size": 15.8}, "LDA against r²SCAN+rVV10": {"on_each_member's_sign": {"agree": 3, "disagree": 0}, "on_each_pair's_order": {"agree": 3, "disagree": 0}, "mean_difference": 0.286, "mean_absolute_difference_as_percent_of_the_mean_size": 7.4, "mean_absolute_difference_in_changes_between_members_as_percent_of_their_mean_size": 10.6}, "one-shot HSE06 against r²SCAN+rVV10": {"on_each_member's_sign": {"agree": 3, "disagree": 0}, "on_each_pair's_order": {"agree": 3, "disagree": 0}, "mean_difference": 0.265, "mean_absolute_difference_as_percent_of_the_mean_size": 6.8, "mean_absolute_difference_in_changes_between_members_as_percent_of_their_mean_size": 26.2}, "HSE06 against r²SCAN+rVV10": {"on_each_member's_sign": {"agree": 3, "disagree": 0}, "on_each_pair's_order": {"agree": 3, "disagree": 0}, "mean_difference": 0.266, "mean_absolute_difference_as_percent_of_the_mean_size": 6.9, "mean_absolute_difference_in_changes_between_members_as_percent_of_their_mean_size": 26.4}}}, {"quantity": "the mean surface stress, in N/m", "methods_and_checks": ["Single points, in VASP unless another code is named, on r²SCAN+rVV10 structures that the learned potential PET-MAD searched, at 0 K with static nuclei. One-shot HSE06 is HSE06's energy and levels on r²SCAN+rVV10's orbitals, without self-consistency. It hasn't been checked against measurements. A search with twice the effort, from another seed, found a lower form, by over 0.02 J/m², in 3 of 34 films with an ending or moved ions that keep their phase. The largest gain was 0.09 J/m², or 8% of their mean surface energy. The records give the forms so found, but a film with no such start may have missed as much."], "members": [{"member": "4 layers", "note": "The bare film that its change counts from is only metastable, 0.19 J/m² over one that has left the phase, in r²SCAN+rVV10. Its polar shift is only rough, and can be off by up to 40% of the crystal's. It's taken from its middle cations' bonded anions alone, as the film is too thin or too rearranged for their whole cages.", "r²SCAN+rVV10": 1.04}, {"member": "6 layers", "note": "The bare film that its change counts from is only metastable, 0.08 J/m² over one that has left the phase, in r²SCAN+rVV10.", "r²SCAN+rVV10": 2.51}, {"member": "8 layers", "note": "The bare film that its change counts from is only metastable, 0.24 J/m² over one that has left the phase, in r²SCAN+rVV10.", "r²SCAN+rVV10": 2.56}, {"member": "12 layers", "r²SCAN+rVV10": 2.68}]}, {"quantity": "the vacuum's level beside the polarisation's negative face, over that beside its positive one, in eV", "methods_and_checks": ["Single points, in VASP unless another code is named, on r²SCAN+rVV10 structures that the learned potential PET-MAD searched, at 0 K with static nuclei. One-shot HSE06 is HSE06's energy and levels on r²SCAN+rVV10's orbitals, without self-consistency. It hasn't been checked against measurements. A search with twice the effort, from another seed, found a lower form, by over 0.02 J/m², in 3 of 34 films with an ending or moved ions that keep their phase. The largest gain was 0.09 J/m², or 8% of their mean surface energy. The records give the forms so found, but a film with no such start may have missed as much."], "members": [{"member": "4 layers", "note": "The bare film that its change counts from is only metastable, 0.19 J/m² over one that has left the phase, in r²SCAN+rVV10. Its polar shift is only rough, and can be off by up to 40% of the crystal's. It's taken from its middle cations' bonded anions alone, as the film is too thin or too rearranged for their whole cages.", "r²SCAN+rVV10": 0.69, "r²SCAN": 0.69, "PBEsol": 0.65, "LDA": 0.65}, {"member": "6 layers", "note": "The bare film that its change counts from is only metastable, 0.08 J/m² over one that has left the phase, in r²SCAN+rVV10.", "r²SCAN+rVV10": 0.77, "r²SCAN": 0.77, "PBEsol": 0.73, "LDA": 0.73}, {"member": "8 layers", "note": "The bare film that its change counts from is only metastable, 0.24 J/m² over one that has left the phase, in r²SCAN+rVV10.", "r²SCAN+rVV10": 0.67, "r²SCAN": 0.67, "PBEsol": 0.64, "LDA": 0.65}, {"member": "12 layers", "r²SCAN+rVV10": 0.54, "r²SCAN": 0.53, "PBEsol": 0.52, "LDA": 0.53}], "agreement": {"margin": 0.05, "all methods": {"on_each_member's_sign": {"agree": 4, "disagree": 0}, "on_each_pair's_order": {"agree": 5, "disagree": 0, "too_close_to_tell": 1}}, "r²SCAN against r²SCAN+rVV10": {"on_each_member's_sign": {"agree": 4, "disagree": 0}, "on_each_pair's_order": {"agree": 5, "disagree": 0, "too_close_to_tell": 1}, "mean_difference": -0.0025, "mean_absolute_difference_as_percent_of_the_mean_size": 0.4, "mean_absolute_difference_in_changes_between_members_as_percent_of_their_mean_size": 4.2}, "PBEsol against r²SCAN+rVV10": {"on_each_member's_sign": {"agree": 4, "disagree": 0}, "on_each_pair's_order": {"agree": 5, "disagree": 0, "too_close_to_tell": 1}, "mean_difference": -0.0325, "mean_absolute_difference_as_percent_of_the_mean_size": 4.9, "mean_absolute_difference_in_changes_between_members_as_percent_of_their_mean_size": 9.9}, "LDA against r²SCAN+rVV10": {"on_each_member's_sign": {"agree": 4, "disagree": 0}, "on_each_pair's_order": {"agree": 5, "disagree": 0, "too_close_to_tell": 1}, "mean_difference": -0.0275, "mean_absolute_difference_as_percent_of_the_mean_size": 4.1, "mean_absolute_difference_in_changes_between_members_as_percent_of_their_mean_size": 15.5}}}, {"quantity": "the polar shift in the film's middle, as a percentage of the crystal's", "methods_and_checks": ["Single points, in VASP unless another code is named, on r²SCAN+rVV10 structures that the learned potential PET-MAD searched, at 0 K with static nuclei. One-shot HSE06 is HSE06's energy and levels on r²SCAN+rVV10's orbitals, without self-consistency. It hasn't been checked against measurements. A search with twice the effort, from another seed, found a lower form, by over 0.02 J/m², in 3 of 34 films with an ending or moved ions that keep their phase. The largest gain was 0.09 J/m², or 8% of their mean surface energy. The records give the forms so found, but a film with no such start may have missed as much."], "members": [{"member": "4 layers", "note": "The bare film that its change counts from is only metastable, 0.19 J/m² over one that has left the phase, in r²SCAN+rVV10. Its polar shift is only rough, and can be off by up to 40% of the crystal's. It's taken from its middle cations' bonded anions alone, as the film is too thin or too rearranged for their whole cages."}, {"member": "6 layers", "note": "The bare film that its change counts from is only metastable, 0.08 J/m² over one that has left the phase, in r²SCAN+rVV10.", "r²SCAN+rVV10": 116.0}, {"member": "8 layers", "note": "The bare film that its change counts from is only metastable, 0.24 J/m² over one that has left the phase, in r²SCAN+rVV10.", "r²SCAN+rVV10": 111.0}, {"member": "12 layers", "r²SCAN+rVV10": 106.0}]}]}